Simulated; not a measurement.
{"formula": "CeRh2Ge2", "space_group": "I4/mmm", "property": "a calculation that gave no result", "of": {"calculation": "magnetocrystalline anisotropy", "settings": {"functional": "r2SCAN", "self-consistent": false}}, "method": {"name": "magnetocrystalline anisotropy, for the crystal as relaxed in r²SCAN", "program": "dft"}, "notes": ["The remaining notes are on the crystal's structure and ground state.", "r²SCAN leaves the 4f electron of trivalent Ce at the Fermi level, which can make an insulator a metal. A partly filled 4f shell has several states in r²SCAN, and a calculation can end in one that is up to 0.1 eV per atom above the lowest.", "r²SCAN can give a metal moments that are too large, or that the real one lacks, and can choose the wrong order."], "caution": "The crystal's structure or ground state is in some doubt; see the notes after the results.", "structure": {"cell": {"a": 4.169, "c": 10.473}, "sites": [["Ce", "2a", 0, 0, 0], ["Rh", "4d", 0, 0.5, 0.25], ["Ge", "4e", 0, 0, 0.3745]], "relaxed_in": "r²SCAN", "starting_structure": "a calculated one from the Materials Project"}, "ground_state": {"method": "r²SCAN", "program": "dft", "energy_above_hull_meV_per_atom": 0, "magnetic_order": "ferromagnetic", "kind_of_order_is_decided_in_this_method": false}, "notes_on_the_results": {"notes": ["The anisotropy is not settled, since the spins' response to spin–orbit coupling could not be solved.", "The remaining notes are on the crystal's structure and ground state.", "Learned potentials relaxed some other structures of this formula and put them higher, and DFT didn't calculate them, so one may still be lower.", "The magnetic order is undecided, since the runs disagree on how the lowest states rank.", "The magnetic order is in doubt, since the runs that ranked the orders may have filled the orbitals differently."]}, "run_times": {"this_calculation": ["r²SCAN single point with force-theorem magnetic anisotropy, stopped by an error (5 atoms, 512 k-points, spin-polarised): 39 s on 16 vCPUs (AMD EPYC)."]}}